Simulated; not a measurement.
{"formula": "CaGe2O5", "space_group": "Pbam", "property": "pair of antisites", "of": {"defect": "Ca and Ge on each other's sites", "charge": 0}, "method": {"name": "r²SCAN supercell, relaxed in a fixed cell", "program": "dft", "known_error": "It wasn't checked against measurement; in our tests larger cells changed it by up to 0.52 eV, and may change it by more where the two atoms aren't neighbours or leave their sites."}, "notes": ["Two nearby atoms of unlike elements, from among Ca and Ge, were exchanged in a supercell of 128 atoms that repeats every 11.4 Å, and all atoms were relaxed in the fixed cell.", "Only the neutral defect was calculated, though in a crystal with a gap a charged one may cost less.", "An element's sites are numbered in the order in which the structure lists them.", "The remaining notes are on the crystal's structure and ground state.", "The measured crystal that matches it was made under high pressure, and may be only metastable at normal pressure.", "The gap in r²SCAN is typically 20 to 30% too narrow, by our tests."], "structure": {"cell": {"a": 7.314, "b": 8.294, "c": 5.722}, "sites": [["Ca", "4g", 0.1352, 0.3337, 0], ["Ge", "4e", 0, 0, 0.2466], ["Ge", "4h", 0.1086, 0.6458, 0.5], ["O", "4f", 0, 0.5, 0.2918], ["O", "4g", 0.1573, 0.0552, 0], ["O", "4h", 0.1567, 0.0719, 0.5], ["O", "8i", 0.1057, 0.7926, 0.2602]], "relaxed_in": "r²SCAN", "starting_structure": "a measured one from the Crystallography Open Database"}, "values": {"energy_to_exchange_two_nearby_atoms_eV": 4.62}, "ground_state": {"method": "r²SCAN", "program": "dft", "energy_above_hull_meV_per_atom": 0, "magnetic_order": "none"}, "notes_on_the_results": {"notes": ["The cheapest pair is Ca–Ge1 (3.32 Å), whose exchange takes 4.62 eV.", "The mean distance to the atoms that were nearest to each site goes from 2.42 to 2.30 Å with Ge on Ca's site (8 O, which end at 1.90 to 3.30 Å) and from 1.90 to 2.19 Å with Ca on Ge1's site (6 O). Those atoms are each site's nearest before the swap, and needn't be so afterwards. The distances that shorten by 0.4 Å or more, to under 3.6 Å, are 4 Ge–O from 2.39 to 1.92 Å, 1 Ca–O from 3.60 to 3.15 Å, 1 Ge–O from 3.85 to 3.42 Å, 2 Ge–O from 3.96 to 3.51 Å, 1 Ge–O from 4.16 to 3.59 Å, 2 O–O from 3.03 to 2.57 Å and 7 more, which may include new bonds. In all, 2 O move by 0.6 to 0.7 Å.", "The crystal's gap in r²SCAN is 3.77 eV, and the swap leaves 6.0 electrons in it, about 0.4 eV above the valence band. Further filled levels lie up to about 0.2 eV above the valence band.", "A learned potential (PET-OMat) gave DFT its first guesses, and found no other low minimum by pushing the atoms around this pair, leaving aside any in which it goes back. Also relaxed: Ca–Ge2 (3.76 Å), 0.05 eV higher; Ca–Ge2 (3.86 Å), 0.10 eV higher; Ca–Ge1 (3.26 Å) from a pushed guess, 0.27 eV higher; Ca–Ge1 (3.26 Å) from its first guess, 0.45 eV higher; Ca–Ge2 (3.38 Å), 0.57 eV higher."]}, "run_times": {"this_property": ["The learned potential PET-OMat, relaxations of a supercell with an antisite pair (128 atoms, 5 defect positions): 2.1 min on 16 vCPUs (AMD EPYC).", "r²SCAN relaxation in a fixed cell, 7 runs (128 atoms, 4 k-points, 5 steps): 45 to 57 s each on 16 vCPUs (AMD EPYC), summing to 5.7 min.", "r²SCAN single point, 15 runs (128 atoms): from 52 s (4 k-points, spin-polarised) to 1.8 min (16 k-points) on 16 vCPUs, summing to 18 min.", "r²SCAN single point, 2 runs (32 atoms): 17 s (16 k-points) and 26 s (64 k-points) on 4 vCPUs (AMD EPYC).", "Together these used 6.9 vCPU-hours.", "Its runs, timed or not, include those on the perfect crystal."]}}